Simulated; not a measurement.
{"formula": "Rb2HgSnTe4", "space_group": "I-42m", "property": "Pockels effect", "method": {"name": "r²SCAN perturbation theory for χ⁽²⁾, the Raman tensors and the Born charges, and r²SCAN+rVV10 finite displacements for the vibrations at Γ, in a clamped cell at 0 K and at low optical frequency", "program": "The DFT code, with our own scripts for combining those by Veithen, Gonze and Ghosez's formula", "known_error": "In our tests on three crystals whose gaps in r²SCAN are under 1.5 eV, CdSe's r was 0.9 times the measured one, GaAs's 1.4 times, and CuCl's had the wrong sign."}, "notes": ["r is in Voigt's notation, with x, y and z along a, b and c. Symmetry gives the entries that aren't listed, and all change sign in the inverted crystal.", "Each largest value is over all polarisations of the light and directions of the field. The field's sense, which isn't given, is the one that makes r positive, and its parts' signs follow that.", "A field E changes the refractive index n by −n³rE/2.", "The tests that give the known error had no compound of Hg.", "The values leave out spin–orbit coupling.", "The remaining notes are on the crystal's structure and ground state.", "Without spin–orbit coupling, a narrow gap in r²SCAN+rVV10 of a compound of Sb, Te, Hg or Tl can be too wide as well as too narrow.", "With spin–orbit coupling a gap in r²SCAN+rVV10 is usually too narrow, so it needn't be nearer the real one than the gap without."], "values": {"largest_r_pm_per_V": 9.54, "largest_n3r_pm_per_V": 201, "largest_n3r_over_the_permittivity_along_the_field_pm_per_V": 20.2, "of_the_largest_r": {"light_polarised": "at θ = 53° from z and φ = 45° from x", "field": "at θ = 57° from z and φ = 45° from x", "electrons_part_pm_per_V": 7.41, "ions_part_pm_per_V": 2.13, "clamped_permittivity_along_the_field": 11.1, "vibrations_that_give_most": [{"frequency_cm-1": 94, "part_pm_per_V": 1.99, "kinetic_energy": "70% on Te, 17% on Rb and 13% on Hg"}, {"frequency_cm-1": 63, "part_pm_per_V": 1.16, "kinetic_energy": "71% on Rb, 17% on Hg and 10% on Te"}, {"frequency_cm-1": 112, "part_pm_per_V": 0.78, "kinetic_energy": "59% on Te and 30% on Hg"}]}, "of_the_largest_n3r": {"light_polarised": "at θ = 40° from z and φ = 45° from x", "field": "at θ = 68° from z and φ = 45° from x", "refractive_index": 2.822, "r_pm_per_V": 8.92, "electrons_part_pm_per_V": 6.4, "ions_part_pm_per_V": 2.52, "vibrations_that_give_most": [{"frequency_cm-1": 94, "part_pm_per_V": 2.25, "kinetic_energy": "70% on Te, 17% on Rb and 13% on Hg"}, {"frequency_cm-1": 63, "part_pm_per_V": 1.32, "kinetic_energy": "71% on Rb, 17% on Hg and 10% on Te"}]}, "of_the_largest_n3r_over_the_permittivity": {"light_polarised": "at θ = 38° from z and φ = 43° from x", "field": "at θ = 80° from z and φ = 47° from x", "refractive_index": 2.845, "r_pm_per_V": 8.55, "electrons_part_pm_per_V": 5.88, "ions_part_pm_per_V": 2.67, "clamped_permittivity_along_the_field": 9.75, "vibrations_that_give_most": [{"frequency_cm-1": 94, "part_pm_per_V": 2.35, "kinetic_energy": "70% on Te, 17% on Rb and 13% on Hg"}, {"frequency_cm-1": 63, "part_pm_per_V": 1.38, "kinetic_energy": "71% on Rb, 17% on Hg and 10% on Te"}]}, "r_pm_per_V": {"r41": 8.4, "r63": 7.96}, "electrons_parts_pm_per_V": {"r41": 5.57, "r63": 8.4}, "ions_parts_pm_per_V": {"r41": 2.82, "r63": -0.44}, "refractive_indices_for_light_polarised": {"across c": 2.53, "along c": 3.106}}, "structure": {"cell": {"a": 8.789, "c": 7.418}, "sites": [["Rb", "4c", 0, 0.5, 0], ["Hg", "2a", 0, 0, 0], ["Sn", "2b", 0, 0, 0.5], ["Te", "8i", 0.1726, 0.1726, 0.2615]], "relaxed_in": "r²SCAN+rVV10", "starting_structure": "a measured one from the Crystallography Open Database"}, "ground_state": {"method": "r²SCAN+rVV10", "program": "dft", "energy_above_hull_meV_per_atom": 0, "magnetic_order": "none"}, "notes_on_the_results": {"notes": ["The electrons' response keeps r²SCAN's own gap, which is about 0.8 eV on its k-mesh, though a mesh can miss the band edges. The cell is clamped, as above its acoustic resonances, so the part that a piezoelectric strain adds is left out."]}, "run_times": {"this_property": ["r²SCAN DFPT Raman tensors and χ⁽²⁾ with their ground state (8 atoms, 4×4×4 k-mesh, 7×7×7 k-mesh for the density and further k-points of its own for the field's response): 4.7 min on 16 vCPUs (AMD EPYC).", "r²SCAN+rVV10 finite-difference Γ-point phonons with their ground state (8 atoms, 5×5×5 k-mesh): 59 s on 16 vCPUs (AMD EPYC).", "r²SCAN DFPT permittivity and Born charges with their ground state (8 atoms, 5×5×5 k-mesh, further k-points of its own for the field's response): 29 s on 16 vCPUs (AMD EPYC).", "Together these used 98 vCPU-minutes."]}}